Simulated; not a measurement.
{"formula": "CuGaTeSe", "space_group": "I-42d", "property": "random alloy", "of": {"alloy": "CuGa(Te1-xSex)2", "x": 0.5}, "method": {"name": "r²SCAN+rVV10 on a special quasirandom cell of 96 atoms, at 0 K and without the entropy of mixing; the gap is HSE06's without spin–orbit coupling, self-consistent on one k-point, plus what a dense mesh adds in the end members, and with degenerate band edges averaged", "program": "The DFT code, and icet 4.0 for the arrangement", "known_error": "In our tests on 14 alloys of tetrahedral semiconductors, the gap (with spin–orbit coupling, where that was calculated) was on average 0.2 eV narrower than the measured one (mostly at low temperature); outside the nitrides the bowing was on average 0.1 eV off, and usually too small; and six alloys' interaction parameters lay on average 0.03 eV from those fitted to phase diagrams, usually above."}, "notes": ["The distances are means over each shared site's 4 nearest atoms.", "The formation energy is relative to fcc Cu, α-Ga, trigonal Te and trigonal Se."], "structure": {"cell": {"a": 5.793, "c": 11.508}, "sites": [["Cu", "4a", 0, 0, 0], ["Ga", "4b", 0, 0, 0.5], [{"Te": 0.5, "Se": 0.5}, "8d", 0.2419, 0.25, 0.125]], "relaxed_in": "r²SCAN+rVV10", "starting_structure": "one between the relaxed CuGaTe2 and CuGaSe2, both begun in the structure of CuGaTe2, which is a calculated one from the Materials Project"}, "values": {"band_gap_eV": 1.18, "band_gap_with_spin_orbit_eV": 1.08, "gap_type": "direct", "valence_top_at": "Γ", "conduction_bottom_at": "Γ", "bowing_at_this_x_eV": 0.88, "end_members_gaps_in_this_structure_eV": {"CuGaTe2": 1.39, "CuGaSe2": 1.41}, "mixing_energy_meV_per_atom": 19.2, "interaction_parameter_eV_per_shared_site": 0.154, "formation_energy_eV_per_atom": -0.421, "density_g_per_cm3": 5.85, "volume_Å3_per_atom": 24.13, "volume_above_vegards_law_percent": 0.1, "mean_nearest_neighbour_distances_Å": {"Cu–Te": 2.54, "Cu–Se": 2.42, "Ga–Te": 2.61, "Ga–Se": 2.46}}, "measured": ["Measured on CuGaSeTe (I-42d): band gap 1.5 eV (film, optical transmittance and reflectance).", "Measured on CuGaSeTe (I-42d): band gap 1.4 eV (film, optical transmittance and reflectance)."], "ground_state": {"method": "r²SCAN+rVV10", "program": "dft", "energy_above_hull_meV_per_atom": 19}, "notes_on_the_results": {"notes": ["The gap with spin–orbit coupling is HSE06's, less the 0.10 eV that the coupling takes from r²SCAN+rVV10's gap in this cell.", "The structure is the supercell's average, in CuGaTe2's symmetry, and the atoms lie up to 0.27 Å from its sites. A learned potential took the relaxation's first steps, and DFT finished it.", "Another structure of this formula, one from the Materials Project in space group I2_12_12_1, lies 5 meV per atom above the crystal, which counts as a tie, and has nearly the same volume."]}, "run_times": {"this_property": ["r²SCAN+rVV10 single point, 4 runs (8 atoms): from 6 s (75 k-points) to 12 s (75 k-points, spin-polarised) on 4 vCPUs (AMD EPYC), summing to 37 s.", "r²SCAN+rVV10 relaxation (8 atoms, 5×5×5 k-mesh, 5 steps): 11 s on 4 vCPUs (AMD EPYC).", "r²SCAN+rVV10 single point with band energies, 2 runs (8 atoms, 147 k-points): 7 s (bands at 3 k-points) and 17 s (bands at 70 k-points) on 4 vCPUs (AMD EPYC).", "r²SCAN+rVV10+SOC single point with band energies, 2 runs (8 atoms, 75 k-points): 14 s (bands at 8 k-points) and 35 s (with a search for the band edges over many further k-points) on 16 vCPUs (Intel Xeon).", "The learned potential PET-MAD, first guess at the structure, which DFT may not use (8 atoms): 8 s on 4 vCPUs (AMD EPYC).", "r²SCAN+rVV10 single point, 5 runs (8 atoms): from 12 s (75 k-points, spin-polarised) to 18 s (245 k-points) on 4 vCPUs, summing to 71 s.", "r²SCAN+rVV10 relaxation (8 atoms, 5×5×5 k-mesh, 5 steps): 17 s on 4 vCPUs (Intel Xeon).", "r²SCAN+rVV10 relaxation (96 atoms, 2×2×2 k-mesh, 4 steps): 87 s on 16 vCPUs (AMD EPYC).", "r²SCAN+rVV10 single point with band energies, 4 runs (8 atoms): from 6 s (147 k-points, bands at 3 k-points) to 23 s (147 k-points, bands at 90 k-points) on 4 vCPUs, summing to 45 s.", "r²SCAN+rVV10 single point with band energies (96 atoms, 1 k-point, bands at 1 k-point): 17 s on 16 vCPUs (AMD EPYC).", "The learned potential PET-MAD, relaxations of the shaken end members, with the choice of their supercell (96 atoms): 61 s on 4 vCPUs (AMD EPYC).", "HSE06 single point with band energies, 4 runs (8 atoms, bands at 3 k-points): from 15 s (5×5×5 k-mesh) to 22 s (12 k-points) on 16 vCPUs, summing to 76 s.", "icet and the learned potential PET-MAD, search for a special quasirandom structure, and its relaxation to start DFT from (96 atoms): 44 s on 4 vCPUs (AMD EPYC).", "r²SCAN+rVV10+SOC single point with band energies, 2 runs (8 atoms, 12 k-points, bands at 3 k-points): 19 to 23 s each on 4 vCPUs.", "r²SCAN+rVV10+SOC single point with band energies (96 atoms, 1 k-point, bands at 1 k-point): 2.5 min on 16 vCPUs (Intel Xeon).", "HSE06 single point with unfolded bands (96 atoms, 1 k-point, bands at 1 k-point): 26 min on 32 vCPUs (Intel Xeon).", "Together these used 16 vCPU-hours.", "Of these, the runs added for a random alloy's supercell (methods run: r²SCAN+rVV10, a learned potential, HSE06, r²SCAN+rVV10+SOC) used 16 vCPU-hours.", "A calculation may also rest on runs that weren't added for it.", "Its runs, timed or not, include those on its pure end members."]}}